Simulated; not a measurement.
{"formula": "Ca3Al2Sn4", "space_group": "C2/m", "property": "electric field gradients and quadrupole couplings", "method": {"name": "r²SCAN", "program": "dft", "known_error": "In our tests on 74 crystals, 83 quadrupole couplings of various elements lay typically 10% from the measured ones, and within 25% four times in five, though small ones can be far off."}, "notes": ["The gradients are for atoms at rest. Vzz is the tensor's principal value of largest size. A coupling is the size of eQVzz/h, for the isotope's tabulated quadrupole moment Q (Stone, IAEA, INDC(NDS)-0833, 2021). A site's number counts its element's sites in the structure's order.", "Spin–orbit coupling is left out, which can move the gradients at and beside Sn. In our tests it moved some heavy elements' by next to nothing, and Bi's in Bi₂Se₃ by over half."], "caution": "Some of these results are doubtful; see the notes after them.", "structure": {"cell": {"a": 12.812, "b": 4.399, "c": 9.243, "beta": 110.82}, "sites": [["Ca", "2a", 0, 0, 0], ["Ca", "4i", 0.3833, 0, 0.3115], ["Al", "4i", 0.2917, 0, 0.639], ["Sn", "4i", 0.0895, 0, 0.3838], ["Sn", "4i", 0.2985, 0, 0.9422]], "relaxed_in": "r²SCAN", "starting_structure": "a calculated one from the Alexandria database"}, "values": {"sites": {"Ca1": {"Vzz_1e21_V_per_m2": -0.74, "asymmetry": 0.2, "isotope": "43Ca", "quadrupole_coupling_size_MHz": 0.728, "highest_NQR_line_MHz": 0.155}, "Ca2": {"Vzz_1e21_V_per_m2": 0.66, "asymmetry": 0.4, "isotope": "43Ca", "quadrupole_coupling_size_MHz": 0.65, "highest_NQR_line_MHz": 0.137}, "Al": {"Vzz_1e21_V_per_m2": 1.26, "asymmetry": 0.41, "Vzz_axis": "at 88° to its shortest bond (to Sn)", "isotope": "27Al", "quadrupole_coupling_size_MHz": 4.48, "highest_NQR_line_MHz": 1.3}, "Sn1": {"Vzz_1e21_V_per_m2": 5.99, "asymmetry": 0.06}, "Sn2": {"Vzz_1e21_V_per_m2": -15.8, "asymmetry": 0.1}}}, "ground_state": {"method": "r²SCAN", "program": "dft", "energy_above_hull_meV_per_atom": 40, "magnetic_order": "none"}, "notes_on_the_results": {"notes": ["By Löwdin's projections, Al's p orbital along the axis of Vzz holds 0.64 electrons, and the two across it 0.73 each on average. These counts move charge from anions to cations, so they compare only between sites with like neighbours, and to about 0.03 electron. In our tests an imbalance of under 0.2 electron followed the gradient poorly.", "At Ca1, Ca2, Sn1 and Sn2, a coarser mesh of k-points may change the gradient by up to a quarter, or by 0.04 × 10²¹ V/m² where it is small."]}, "run_times": {"this_property": ["r²SCAN single point with electric field gradients, 2 runs (9 atoms): 17 s (875 k-points) and 33 s (1,920 k-points) on 16 vCPUs (AMD EPYC).", "r²SCAN single point (9 atoms, 400 k-points): 11 s on 16 vCPUs (AMD EPYC).", "Together these used 16 vCPU-minutes."]}}